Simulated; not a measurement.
{"formula": "MgIn2Te4", "space_group": "I-4", "property": "lattice thermal conductivity", "of": {"temperature_K": 600}, "method": {"name": "the phonons' Boltzmann equation with three-phonon, four-phonon and isotope scattering, and wave-like tunnelling between branches, on forces from r²SCAN+rVV10", "program": "The DFT code, phono3py 4.13 and FourPhonon 1.3, with our own scripts for the force constants", "known_error": "In our test of r²SCAN near 300 K on 44 crystals that are bonded in three dimensions, it lay typically 13% above single crystals' measured values and 50% above polycrystals', and one in ten was off by a factor of 2."}, "notes": ["The crystal is taken as perfectly ordered, and any mixing of its elements on one kind of site, as in a solid solution, would usually lower the conductivity, and greatly if their masses differ widely.", "The conductivity is a mean over directions, for the perfect lattice as it is at 0 K, whether or not that survives to this temperature.", "The force constants were fitted to the forces in 206 randomly displaced supercells, with Born charges found by perturbation theory with r²SCAN.", "The strongest bonds set the cubic forces' share, which says little of a loosely held atom.", "The carriers' medians are weighted by the heat that each mode carries, and that of the free path needn't be the product of the other two. These medians follow whichever modes still carry the heat, so more scattering can raise them.", "Branches are counted from the lowest at each wavevector.", "The phonons' mesh has 1,694 wavevectors, and a listed mode's share of the heat is that of all its equivalent wavevectors together. The modes nearest Γ also stand for the longer waves that the mesh misses, so their shares, and those of the lowest frequencies, depend on the mesh. The four-phonon rates are sampled at random, so the lifetime and share of a mode that is scattered mostly that way can be far off.", "Tunnelling between branches is in the conductivity, and is left out of the shares of the heat and of the medians.", "An element's sites are numbered in the order in which the structure lists them.", "Wavevectors q are in the reciprocal axes of the conventional cell.", "The values leave out spin–orbit coupling.", "The remaining notes are on the crystal's structure and ground state.", "The gap in r²SCAN+rVV10 is typically 20 to 30% too narrow, by our tests.", "With spin–orbit coupling a gap in r²SCAN+rVV10 is usually too narrow, so it needn't be nearer the real one than the gap without."], "structure": {"cell": {"a": 6.28, "c": 12.486}, "sites": [["Mg", "2a", 0, 0, 0], ["In", "2b", 0, 0, 0.5], ["In", "2c", 0, 0.5, 0.25], ["Te", "8g", 0.2273, 0.273, 0.6359]], "relaxed_in": "r²SCAN+rVV10", "starting_structure": "a calculated one from the Materials Project"}, "values": {"conductivity_W_per_m_K": 1.3, "conductivity_by_axis_W_per_m_K": {"a": 1.2, "b": 1.2, "c": 1.5}, "isotopically_pure_conductivity_W_per_m_K": 1.3, "conductivity_in_100_nm_grains_W_per_m_K": 0.96, "conductivity_by_axis_within_one_100_nm_grain_W_per_m_K": {"a": 0.9, "b": 0.9, "c": 1.1}, "frequency_below_which_heat_is_carried_in_100_nm_grains_cm-1": {"50%": 30, "90%": 57}, "percent_of_heat_by_the_lowest_three_branches_in_100_nm_grains": 80, "lattice_thermal_diffusivity_mm2_per_s": 1.1, "isochoric_heat_capacity_MJ_per_m3_K": 1.17, "heat_carriers": {"median_free_path_nm": 30, "median_speed_km_per_s": 1.5, "median_lifetime_ps": 17, "percent_of_heat_capacity_that_carries_half_the_heat": 1.3}, "frequency_below_which_heat_is_carried_cm-1": {"50%": 26, "90%": 52}, "percent_of_heat_by_frequency_cm-1": {"0 to 10": 9, "10 to 20": 25, "20 to 30": 28, "30 to 40": 20, "40 to 50": 6, "50 to 60": 5, "60 to 70": 3, "over 70": 3}, "percent_of_heat_by_branch": {"1": 34, "2": 31, "3": 21, "4": 3, "5": 2, "6": 2, "7 to 21": 7}, "modes_that_carry_the_most_heat": [{"branch": 3, "at": "q = (1/11, 0, 1/7)", "equivalent_wavevectors": 8, "frequency_cm-1": 19, "speed_km_per_s": 3.0, "lifetime_ps": 30, "percent_of_heat": 2.7}, {"branch": 3, "at": "q = (1/11, 0, 0)", "equivalent_wavevectors": 4, "frequency_cm-1": 13, "speed_km_per_s": 2.6, "lifetime_ps": 50, "percent_of_heat": 2.2}, {"branch": 1, "at": "q = (1/11, 0, 0)", "equivalent_wavevectors": 4, "frequency_cm-1": 9, "speed_km_per_s": 1.8, "lifetime_ps": 98, "percent_of_heat": 2.1}, {"branch": 2, "at": "q = (1/11, 0, 1/7)", "equivalent_wavevectors": 8, "frequency_cm-1": 13, "speed_km_per_s": 2.0, "lifetime_ps": 51, "percent_of_heat": 2.1}, {"branch": 1, "at": "q = (1/11, 0, 1/7)", "equivalent_wavevectors": 8, "frequency_cm-1": 8, "speed_km_per_s": 1.3, "lifetime_ps": 110, "percent_of_heat": 2.0}, {"branch": 2, "at": "q = (1/11, 0, 0)", "equivalent_wavevectors": 4, "frequency_cm-1": 9, "speed_km_per_s": 1.9, "lifetime_ps": 87, "percent_of_heat": 2.0}, {"branch": 2, "at": "q = (1/11, 1/11, 1/7)", "equivalent_wavevectors": 8, "frequency_cm-1": 12, "speed_km_per_s": 1.7, "lifetime_ps": 61, "percent_of_heat": 1.7}, {"branch": 3, "at": "q = (0, 0, 1/7)", "equivalent_wavevectors": 2, "frequency_cm-1": 11, "speed_km_per_s": 2.8, "lifetime_ps": 84, "percent_of_heat": 1.6}], "heat_capacity_weighted_anharmonic_linewidth_percent_of_frequency": 2.9, "that_linewidth_without_four_phonon_scattering_percent": 1.5, "cubic_forces_at_classical_thermal_displacements_percent_of_harmonic": 29, "four_phonon_percent_of_heat_carrying_phonons_scattering": 19, "tunnelling_percent_of_conductivity": 5}, "ground_state": {"method": "r²SCAN+rVV10", "program": "dft", "energy_above_hull_meV_per_atom": 0, "magnetic_order": "none"}, "notes_on_the_results": {"notes": ["The conductivity would be 25% higher without four-phonon scattering, and 1% lower in the relaxation-time approximation.", "Our own correction for the longest sound waves, which phono3py's mesh samples poorly, gives 9% of the conductivity.", "The grains' walls are taken to scatter every phonon. The conductivity in grains includes 0.07 W/(m K) of tunnelling, which was calculated again with the walls' scattering added to the modes' widths. The values by axis within one grain include tunnelling.", "Tunnelling isn't calculated again for the mean values without four-phonon scattering and with one isotope of each element, but is held at 0.06 W/(m K).", "By the fitted force constants, the lowest optical mode at Γ is 50 cm⁻¹, moving the atoms mostly perpendicular to c, with 64% of its kinetic energy on Te and 33% on In (18% on In1 and 15% on In2); and the lowest mode of the waves that double the cell, at q = (1/2, 1/2, 0), is 25 cm⁻¹, with 61% of its kinetic energy on Te and 36% on In (23% on In2 and 13% on In1). Under 40 cm⁻¹ the fit can be off by tens of cm⁻¹, and can hide a weak instability. A mode can be low because its atoms are heavy, so these shares needn't show which atom is held most loosely.", "A separate calculation of its harmonic spectrum, by frozen waves, found no imaginary mode at its own wavevectors."]}, "run_times": {"this_property": ["Drawing of randomly displaced supercells: 1 s on 4 vCPUs (AMD EPYC).", "r²SCAN+rVV10 single point, 156 runs: from 7 s (28 atoms, 2×2×2 k-mesh) to 27 s (35 atoms, 16 k-points) on 16 vCPUs, summing to 33 min.", "r²SCAN+rVV10 single point, 54 runs (21 atoms): from 20 s (9 k-points) to 31 s (12 k-points) on 4 vCPUs, summing to 23 min.", "r²SCAN DFPT permittivity and Born charges with their ground state (7 atoms, 75 k-points, 7×7×7 k-mesh for the density and further k-points of its own for the field's response): 1.9 min on 4 vCPUs (AMD EPYC 9R45).", "phono3py and FourPhonon, phonon Boltzmann transport with three-phonon scattering and randomly sampled four-phonon processes, after a fit of force constants to given forces (7 atoms, 1,694 three-phonon q-points): 5.7 min on 16 vCPUs (AMD EPYC).", "Together these used 12 vCPU-hours."]}}